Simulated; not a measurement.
{"material": "AgMg(110) on Al-ended AlB₂(10−14) (aluminium diboride structure)", "family": "metal films on ceramics with which they would react", "design": {"metal": "AgMg(110)", "substrate": "AlB2(10-14):Al"}, "interface": "AgMg(110) on Al-ended AlB₂(10−14) (aluminium diboride structure)", "metal_structure": "caesium chloride", "model": "A clean film on a clean face, at 0 K. It is strained to a common cell with at least six of its atoms to a layer, and never to a smaller one or a multiple of that, even where the two lattices match, so it usually meets the face at many different sites. The work of adhesion is the work to part them, or twice the metal's surface energy if that is less. The contact angle follows from it by the Young–Dupré equation.", "method": "r²SCAN+rVV10 with PAW at 450 eV, in the DFT code. The learned potential PET-MAD searched for the face's reconstruction and the film's placing, and DFT relaxed the lowest that it found, with the ceramic's lower half held and the film's outer layers rigid. There is no dipole correction. The metal's surface energy is for the film's own strain, by r²SCAN+rVV10, with its own PAW datasets and a smooth cutoff centred on 420 eV. The crystal was strained in the plane as the film is, and its planes' spacing was relaxed. A slab of eight such planes, with one cell in the plane and so no room to reconstruct, was relaxed, and counted from that crystal. With no strain that method gives 1.09 J/m², against 1.09 at 450 eV in the DFT code. Each material's crystal, the ceramic's surface energy and an insulator's band edges were calculated once beforehand, and aren't among this design's timed runs. The crystals and edges are from the DFT code, and a surface energy whose method isn't given above is from the DFT code.", "check_against_measurements": {"summary": "This method failed its check. On 45 pairs that would react, changes in the work of adhesion were 1.3 J/m² from those of liquid drops, mostly read at second hand, where 0.45 was allowed and predicting none gives 0.94. Under half of the large changes had the right sign. The drops' works were divided by 0.78, for temperature. A real drop lies on the products of its reaction, while this film lies on the unreacted crystal. The angle was not scored, and the height and any barrier are unchecked.", "properties": {}}, "warnings": ["This face's ending names its highest atoms, or an ionic crystal's highest cation, which needn't make up its whole outer plane.", "The film is perfectly ordered, and none of its elements is let gather at a face. Its contact angle is only formal."], "caution": "Some of these results are doubtful; see the notes after them.", "work_of_adhesion_J_per_m2": 2.01, "work_to_part_J_per_m2": 2.01, "work_to_part_before_sides_relax_J_per_m2": 2.34, "work_to_part_by_PET_MAD_J_per_m2": 1.85, "given_back_as_sides_relax_J_per_m2": {"film": 0.21, "ceramic": 0.12}, "contact_angle_degrees": 28, "metal_surface_energy_J_per_m2": 1.07, "ceramic_surface_energy_mean_of_both_faces_J_per_m2": 1.82, "first_layer_above_highest_ceramic_atom_angstrom": 1.81, "first_layer_to_nearest_ceramic_atom": {"Ag–B": {"least_angstrom": 2.34, "mean_angstrom": 2.99, "film_atoms": 8, "film_atoms_near_the_least": 4, "near_means_within_angstrom": 0.35}, "Ag–Al": {"least_angstrom": 2.54, "mean_angstrom": 2.94, "film_atoms": 8, "film_atoms_near_the_least": 6, "near_means_within_angstrom": 0.35}, "Mg–B": {"least_angstrom": 2.33, "mean_angstrom": 3.09, "film_atoms": 8, "film_atoms_near_the_least": 3, "near_means_within_angstrom": 0.35}, "Mg–Al": {"least_angstrom": 2.68, "mean_angstrom": 3.1, "film_atoms": 8, "film_atoms_near_the_least": 6, "near_means_within_angstrom": 0.35}}, "in_the_top_angstrom_of_a_cell_of_the_bare_face": "2 Al and 2 B", "area_angstrom2": 130.2, "film_principal_strains": [0.0625, 0.0018], "angle_as_laid_between_film_shortest_in_plane_bond_and_face_shortest_repeat_degrees": 0.0, "k_mesh": [4, 1, 1], "crystals": ["AlB₂ is indexed in P6/mmm, with a = 2.994 Å, c = 3.259 Å, as DFT relaxed it. It started from the Materials Project's entry mp-944, which PET-MAD relaxed first.", "AgMg is indexed in Pm-3m, with a = 3.288 Å, as DFT relaxed it. It started from the Crystallography Open Database's entry 1509456, which PET-MAD relaxed first."], "structure_relaxed_by_PET_MAD": {"cell_angstrom": [[2.888, -5.244, 0.0], [20.487, 7.866, 0.0], [0.0, 0.0, 27.805]], "elements": ["B", "B", "B", "B", "B", "B", "B", "B", "Al", "Al", "Al", "Al", "B", "B", "B", "B", "B", "B", "B", "B", "Al", "Al", "Al", "Al", "B", "B", "B", "B", "B", "B", "B", "B", "Al", "Al", "Al", "Al", "B", "B", "B", "B", "B", "B", "B", "B", "Al", "Al", "Al", "Al", "B", "B", "B", "B", "B", "B", "B", "B", "Al", "Al", "Al", "Al", "B", "B", "B", "B", "B", "B", "B", "B", "Al", "Al", "Al", "Al", "B", "B", "B", "B", "B", "B", "B", "B", "Al", "Al", "Al", "Al", "B", "B", "B", "B", "B", "B", "B", "B", "Al", "Al", "Al", "Al", "B", "B", "B", "B", "B", "B", "B", "B", "Al", "Al", "Al", "Al", "B", "B", "B", "B", "B", "B", "B", "B", "Al", "Al", "Al", "Al", "B", "B", "B", "B", "B", "B", "B", "B", "Al", "Al", "Al", "Al", "Mg", "Mg", "Mg", "Mg", "Mg", "Mg", "Mg", "Mg", "Ag", "Ag", "Ag", "Ag", "Ag", "Ag", "Ag", "Ag", "Mg", "Mg", "Mg", "Mg", "Mg", "Mg", "Mg", "Mg", "Ag", "Ag", "Ag", "Ag", "Ag", "Ag", "Ag", "Ag", "Mg", "Mg", "Mg", "Mg", "Mg", "Mg", "Mg", "Mg", "Ag", "Ag", "Ag", "Ag", "Ag", "Ag", "Ag", "Ag", "Mg", "Mg", "Mg", "Mg", "Mg", "Mg", "Mg", "Mg", "Ag", "Ag", "Ag", "Ag", "Ag", "Ag", "Ag", "Ag"], "positions_angstrom": [[10.552, -1.02, 5.5], [9.107, 1.602, 5.5], [20.073, 4.224, 5.5], [18.629, 6.846, 5.5], [10.489, 0.654, 5.593], [9.045, 3.276, 5.593], [20.01, 5.898, 5.593], [21.455, 3.276, 5.593], [7.15, -2.896, 5.824], [5.706, -0.274, 5.824], [16.671, 2.348, 5.824], [15.227, 4.97, 5.824], [2.471, -3.764, 6.111], [1.026, -1.142, 6.111], [11.992, 1.48, 6.111], [13.436, -1.142, 6.111], [3.877, -4.698, 6.35], [2.433, -2.076, 6.35], [13.398, 0.546, 6.35], [11.954, 3.168, 6.35], [8.615, -0.379, 6.282], [7.17, 2.244, 6.282], [18.136, 4.866, 6.282], [19.58, 2.244, 6.282], [5.358, -3.884, 6.819], [3.913, -1.261, 6.819], [14.879, 1.361, 6.819], [13.435, 3.983, 6.819], [5.338, -2.186, 7.11], [3.894, 0.436, 7.11], [14.859, 3.058, 7.11], [16.304, 0.436, 7.11], [11.605, -0.442, 7.319], [10.161, 2.18, 7.319], [21.126, 4.802, 7.319], [19.682, 7.424, 7.319], [6.804, -1.379, 7.637], [5.36, 1.243, 7.637], [16.325, 3.865, 7.637], [17.77, 1.243, 7.637], [8.24, -2.297, 7.9], [6.796, 0.325, 7.9], [17.761, 2.947, 7.9], [16.317, 5.569, 7.9], [3.52, -3.187, 8.029], [2.075, -0.565, 8.029], [13.041, 2.057, 8.029], [14.485, -0.565, 8.029], [9.688, -1.499, 8.394], [8.244, 1.123, 8.394], [19.21, 3.745, 8.394], [17.765, 6.367, 8.394], [9.672, 0.2, 8.673], [8.228, 2.823, 8.673], [19.193, 5.445, 8.673], [20.637, 2.823, 8.673], [6.365, -3.329, 8.899], [4.921, -0.707, 8.899], [15.886, 1.915, 8.899], [14.442, 4.537, 8.899], [11.126, 1.002, 9.158], [9.682, 3.624, 9.158], [20.647, 6.246, 9.158], [22.091, 3.624, 9.158], [3.049, -5.156, 9.417], [1.605, -2.534, 9.417], [12.57, 0.088, 9.417], [11.126, 2.71, 9.417], [7.79, -0.822, 9.685], [6.347, 1.803, 9.685], [17.319, 4.405, 9.668], [18.763, 1.778, 9.667], [4.49, -4.357, 9.938], [3.043, -1.735, 9.952], [14.011, 0.875, 9.923], [12.563, 3.496, 9.935], [4.483, -2.647, 10.204], [3.044, -0.026, 10.18], [14.002, 2.572, 10.181], [15.442, -0.047, 10.181], [10.678, -0.929, 10.429], [9.238, 1.696, 10.428], [20.22, 4.282, 10.432], [18.778, 6.908, 10.43], [5.912, -1.852, 10.747], [4.466, 0.769, 10.742], [15.425, 3.345, 10.726], [16.868, 0.723, 10.728], [7.328, -2.782, 11.091], [5.879, -0.155, 11.072], [16.834, 2.41, 11.068], [15.41, 5.043, 11.04], [2.605, -3.714, 11.269], [1.17, -1.101, 11.252], [12.134, 1.589, 11.238], [13.57, -1.02, 11.241], [8.801, -1.961, 11.495], [7.352, 0.664, 11.508], [18.321, 3.223, 11.46], [16.884, 5.847, 11.47], [8.809, -0.247, 11.727], [7.362, 2.383, 11.728], [18.341, 4.942, 11.684], [19.79, 2.312, 11.682], [5.486, -3.844, 12.138], [4.107, -1.229, 12.27], [15.018, 1.563, 12.357], [13.533, 4.085, 12.157], [10.278, 0.577, 12.173], [8.821, 3.199, 12.226], [19.8, 5.733, 12.2], [21.25, 3.113, 12.194], [11.719, -0.33, 12.445], [10.274, 2.293, 12.42], [21.226, 4.81, 12.53], [19.801, 7.434, 12.499], [6.998, -1.238, 12.831], [5.566, 1.376, 12.874], [16.498, 3.951, 12.779], [17.899, 1.276, 12.761], [3.67, -4.88, 12.99], [2.202, -2.256, 13.065], [13.154, 0.49, 12.93], [11.696, 3.1, 12.978], [3.641, -3.184, 13.208], [2.22, -0.542, 13.162], [13.095, 2.167, 13.244], [14.534, -0.448, 13.272], [9.954, -1.274, 13.465], [8.561, 1.303, 13.433], [19.38, 3.759, 13.368], [18.006, 6.451, 13.432], [18.787, 1.543, 15.434], [38.073, 5.892, 15.037], [24.508, 2.042, 15.216], [23.209, -0.839, 15.801], [25.778, 5.402, 15.021], [31.953, 5.646, 15.689], [30.216, 2.908, 15.448], [33.495, 8.47, 15.234], [21.669, 1.784, 15.787], [20.398, -0.947, 15.217], [27.351, 2.953, 14.77], [23.087, 4.586, 15.328], [28.68, 5.566, 15.152], [35.058, 5.873, 15.325], [33.23, 2.991, 15.605], [36.68, 8.408, 14.771], [20.92, 0.169, 17.8], [16.612, 2.468, 17.551], [26.779, 1.048, 17.55], [22.464, 3.39, 17.781], [28.248, 3.863, 17.598], [34.145, 4.622, 17.701], [29.751, 6.678, 17.752], [35.601, 7.524, 17.563], [19.513, 2.755, 17.803], [18.005, -0.245, 17.41], [25.358, 3.693, 17.399], [23.876, 0.89, 17.682], [26.836, 6.427, 17.609], [32.639, 7.34, 17.664], [31.275, 4.03, 17.791], [37.018, 4.896, 17.563], [18.812, 1.399, 19.98], [37.821, 6.315, 19.98], [24.656, 2.054, 19.98], [23.178, -0.896, 19.98], [26.134, 5.004, 19.98], [31.977, 5.66, 19.98], [30.5, 2.71, 19.98], [33.455, 8.609, 19.98], [21.734, 1.726, 19.981], [20.256, -1.224, 19.981], [27.578, 2.382, 19.981], [23.212, 4.676, 19.981], [29.055, 5.332, 19.981], [34.899, 5.987, 19.981], [33.422, 3.037, 19.981], [36.377, 8.937, 19.981], [20.995, 0.251, 22.305], [16.629, 2.546, 22.305], [26.839, 0.907, 22.305], [22.473, 3.201, 22.305], [28.317, 3.857, 22.305], [34.16, 4.512, 22.305], [29.794, 6.807, 22.305], [35.638, 7.462, 22.305], [19.551, 2.874, 22.305], [18.073, -0.076, 22.305], [25.395, 3.529, 22.305], [23.917, 0.579, 22.305], [26.872, 6.479, 22.305], [32.716, 7.134, 22.305], [31.238, 4.185, 22.305], [37.082, 4.84, 22.305]]}, "structure_relaxed_by_DFT": {"cell_angstrom": [[2.888, -5.244, 0.0], [20.487, 7.866, 0.0], [0.0, 0.0, 27.805]], "elements": ["B", "B", "B", "B", "B", "B", "B", "B", "Al", "Al", "Al", "Al", "B", "B", "B", "B", "B", "B", "B", "B", "Al", "Al", "Al", "Al", "B", "B", "B", "B", "B", "B", "B", "B", "Al", "Al", "Al", "Al", "B", "B", "B", "B", "B", "B", "B", "B", "Al", "Al", "Al", "Al", "B", "B", "B", "B", "B", "B", "B", "B", "Al", "Al", "Al", "Al", "B", "B", "B", "B", "B", "B", "B", "B", "Al", "Al", "Al", "Al", "B", "B", "B", "B", "B", "B", "B", "B", "Al", "Al", "Al", "Al", "B", "B", "B", "B", "B", "B", "B", "B", "Al", "Al", "Al", "Al", "B", "B", "B", "B", "B", "B", "B", "B", "Al", "Al", "Al", "Al", "B", "B", "B", "B", "B", "B", "B", "B", "Al", "Al", "Al", "Al", "B", "B", "B", "B", "B", "B", "B", "B", "Al", "Al", "Al", "Al", "Mg", "Mg", "Mg", "Mg", "Mg", "Mg", "Mg", "Mg", "Ag", "Ag", "Ag", "Ag", "Ag", "Ag", "Ag", "Ag", "Mg", "Mg", "Mg", "Mg", "Mg", "Mg", "Mg", "Mg", "Ag", "Ag", "Ag", "Ag", "Ag", "Ag", "Ag", "Ag", "Mg", "Mg", "Mg", "Mg", "Mg", "Mg", "Mg", "Mg", "Ag", "Ag", "Ag", "Ag", "Ag", "Ag", "Ag", "Ag", "Mg", "Mg", "Mg", "Mg", "Mg", "Mg", "Mg", "Mg", "Ag", "Ag", "Ag", "Ag", "Ag", "Ag", "Ag", "Ag"], "positions_angstrom": [[10.552, -1.02, 5.5], [9.107, 1.602, 5.5], [20.073, 4.224, 5.5], [18.629, 6.846, 5.5], [10.489, 0.654, 5.593], [9.045, 3.276, 5.593], [20.01, 5.898, 5.593], [21.455, 3.276, 5.593], [7.15, -2.896, 5.824], [5.706, -0.274, 5.824], [16.671, 2.348, 5.824], [15.227, 4.97, 5.824], [2.471, -3.764, 6.111], [1.026, -1.142, 6.111], [11.992, 1.48, 6.111], [13.436, -1.142, 6.111], [3.877, -4.698, 6.35], [2.433, -2.076, 6.35], [13.398, 0.546, 6.35], [11.954, 3.168, 6.35], [8.615, -0.379, 6.282], [7.17, 2.244, 6.282], [18.136, 4.866, 6.282], [19.58, 2.244, 6.282], [5.358, -3.884, 6.819], [3.913, -1.261, 6.819], [14.879, 1.361, 6.819], [13.435, 3.983, 6.819], [5.338, -2.186, 7.11], [3.894, 0.436, 7.11], [14.859, 3.058, 7.11], [16.304, 0.436, 7.11], [11.605, -0.442, 7.319], [10.161, 2.18, 7.319], [21.126, 4.802, 7.319], [19.682, 7.424, 7.319], [6.804, -1.379, 7.637], [5.36, 1.243, 7.637], [16.325, 3.865, 7.637], [17.77, 1.243, 7.637], [8.24, -2.297, 7.9], [6.796, 0.325, 7.9], [17.761, 2.947, 7.9], [16.317, 5.569, 7.9], [3.52, -3.187, 8.029], [2.075, -0.565, 8.029], [13.041, 2.057, 8.029], [14.485, -0.565, 8.029], [9.688, -1.499, 8.394], [8.244, 1.123, 8.394], [19.21, 3.745, 8.394], [17.765, 6.367, 8.394], [9.672, 0.2, 8.673], [8.228, 2.823, 8.673], [19.193, 5.445, 8.673], [20.637, 2.823, 8.673], [6.365, -3.329, 8.899], [4.921, -0.707, 8.899], [15.886, 1.915, 8.899], [14.442, 4.537, 8.899], [11.126, 1.002, 9.158], [9.682, 3.624, 9.158], [20.647, 6.246, 9.158], [22.091, 3.624, 9.158], [3.049, -5.156, 9.417], [1.605, -2.534, 9.417], [12.57, 0.088, 9.417], [11.126, 2.71, 9.417], [7.812, -0.819, 9.66], [6.368, 1.806, 9.66], [17.351, 4.423, 9.636], [18.791, 1.795, 9.634], [4.496, -4.361, 9.947], [3.049, -1.74, 9.955], [14.008, 0.881, 9.937], [12.562, 3.503, 9.943], [4.486, -2.653, 10.222], [3.046, -0.031, 10.214], [13.995, 2.582, 10.214], [15.436, -0.041, 10.225], [10.695, -0.933, 10.402], [9.256, 1.695, 10.397], [20.25, 4.3, 10.402], [18.807, 6.923, 10.402], [5.92, -1.856, 10.752], [4.478, 0.765, 10.754], [15.438, 3.366, 10.728], [16.882, 0.744, 10.729], [7.349, -2.774, 11.042], [5.9, -0.152, 11.041], [16.87, 2.444, 11.008], [15.431, 5.07, 11.0], [2.611, -3.705, 11.273], [1.178, -1.092, 11.253], [12.124, 1.579, 11.235], [13.567, -1.034, 11.245], [8.811, -1.965, 11.484], [7.365, 0.659, 11.483], [18.338, 3.24, 11.435], [16.898, 5.863, 11.445], [8.815, -0.253, 11.687], [7.366, 2.374, 11.685], [18.351, 4.956, 11.66], [19.8, 2.326, 11.657], [5.501, -3.83, 12.141], [4.101, -1.22, 12.242], [14.988, 1.496, 12.221], [13.55, 4.079, 12.19], [10.276, 0.565, 12.183], [8.821, 3.187, 12.212], [19.805, 5.742, 12.191], [21.253, 3.12, 12.183], [11.705, -0.349, 12.434], [10.264, 2.275, 12.401], [21.225, 4.817, 12.506], [19.796, 7.44, 12.479], [7.014, -1.246, 12.873], [5.59, 1.371, 12.885], [16.494, 3.952, 12.792], [17.909, 1.281, 12.784], [3.673, -4.866, 12.995], [2.21, -2.241, 13.066], [13.146, 0.474, 12.939], [11.693, 3.085, 12.976], [3.652, -3.165, 13.196], [2.212, -0.53, 13.172], [13.095, 2.157, 13.243], [14.506, -0.481, 13.284], [9.949, -1.306, 13.478], [8.544, 1.296, 13.427], [19.38, 3.752, 13.354], [18.007, 6.444, 13.431], [18.816, 1.54, 15.449], [38.108, 5.925, 15.024], [24.569, 2.013, 15.261], [23.252, -0.852, 15.764], [25.781, 5.391, 15.029], [32.039, 5.651, 15.664], [30.229, 2.903, 15.44], [33.499, 8.481, 15.267], [21.73, 1.785, 15.754], [20.398, -0.968, 15.219], [27.337, 2.927, 14.716], [23.112, 4.55, 15.29], [28.672, 5.523, 15.175], [35.116, 5.896, 15.306], [33.283, 2.987, 15.574], [36.68, 8.45, 14.689], [20.946, 0.145, 17.747], [16.642, 2.486, 17.506], [26.791, 1.046, 17.509], [22.49, 3.394, 17.741], [28.243, 3.863, 17.549], [34.175, 4.613, 17.659], [29.762, 6.673, 17.685], [35.635, 7.538, 17.534], [19.594, 2.751, 17.784], [18.039, -0.234, 17.437], [25.358, 3.692, 17.442], [23.861, 0.851, 17.691], [26.868, 6.427, 17.572], [32.67, 7.32, 17.676], [31.281, 4.05, 17.746], [37.043, 4.915, 17.537], [18.799, 1.419, 19.91], [37.808, 6.336, 19.91], [24.643, 2.075, 19.91], [23.165, -0.875, 19.91], [26.12, 5.024, 19.91], [31.964, 5.68, 19.91], [30.486, 2.73, 19.91], [33.442, 8.63, 19.91], [21.721, 1.747, 19.91], [20.243, -1.203, 19.91], [27.565, 2.402, 19.91], [23.198, 4.697, 19.91], [29.042, 5.352, 19.91], [34.886, 6.008, 19.91], [33.408, 3.058, 19.91], [36.364, 8.958, 19.91], [20.982, 0.272, 22.235], [16.616, 2.566, 22.235], [26.826, 0.928, 22.235], [22.46, 3.222, 22.235], [28.303, 3.877, 22.235], [34.147, 4.533, 22.235], [29.781, 6.827, 22.235], [35.625, 7.483, 22.235], [19.538, 2.894, 22.235], [18.06, -0.056, 22.235], [25.382, 3.55, 22.235], [23.904, 0.6, 22.235], [26.859, 6.5, 22.235], [32.703, 7.155, 22.235], [31.225, 4.205, 22.235], [37.069, 4.861, 22.235]]}, "notes_on_the_results": {"warnings": ["To fit the cell, the film's area is enlarged by over 5%. The metal's surface energy is that strained film's. The comparison with measurements used unstrained ones, so it doesn't test this one.", "The work to part, the contact angle and any cap on the work of adhesion are the strained film's too. A thick film or a drop would shed the strain, and its values would need a less strained cell.", "By PET-MAD's energies of known phases, these two would react, by 0.05 eV an atom. This is their contact before any new phase has grown."]}, "run_times": ["search of a film's placings with PET-MAD (196 atoms): 191 s on 16 vCPUs (AMD EPYC).", "r²SCAN+rVV10 relaxation of a slab, 5 runs (64 to 196 atoms): 109 to 1,036 s each on 16 vCPUs (AMD EPYC, Intel Xeon).", "r²SCAN+rVV10 relaxation of a metal's crystal and slab, 2 runs (16 atoms): 48 to 52 s each on 16 vCPUs (AMD EPYC, Intel Xeon)."]}